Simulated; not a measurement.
{"series": "Core levels after adsorption of SiCl2 on hydroxylated crystalline oxides", "what_changes": "the oxide", "about": "These values are gathered from the members' own records, and the series may have further members that aren't given here. A pair of members is compared in the methods that have both. The methods disagree on it if two put it in opposite orders, each by more than any stated margin, and it's otherwise too close to tell if one is within that margin. Signs are counted likewise. A percentage is null where the mean size is within the margin. Agreement between methods doesn't show that they're right.", "quantities": [{"quantity": "Si 2p3/2 binding energy from the clean face's vacuum level, in eV", "methods_and_checks": ["Plane-wave PAW DFT in VASP 6.6.1, as the difference of total energies with and without a core hole, corrected on a surface for the hole's periodic images. Each functional takes the same structure, which r²SCAN+rVV10 in our DFT code relaxed, mostly from a learned potential's proposal. Each element's binding energies are tied to one measured line, so the functionals' agreement on their size shows little, and it's their changes between members that test them. The runs have a frozen core, and on our test molecules r²SCAN's 2p shifts of Al, Si, P and S were on average 6 to 7% larger than all-electron PySCF's, by up to 0.6 eV, and some metals' were off by as large a share or more. A small shift whose initial- and final-state parts nearly cancel can be off by a larger one. A member with unlike atoms of an element gives the sort that its note names. Unless the quantity names an element, that atom can be of another element from one member to the next, as the one that binds comes first. Outside metals each face has its own zero, its vacuum level, so a change of binding energy between faces includes that of their potentials, and spectra wouldn't show it as it stands. Members can differ in their site and coverage, and their own records have the known errors."], "members": [{"member": "hydroxylated α-Al₂O₃(0001), with 15.3 bridging OH per nm²", "note": "2p3/2 of Si in SiCl2, bonded to 2 Cl, and to O of the surface; its sort is unchecked against measurements", "r²SCAN": 105.86, "HSE06": 105.96, "PBEsol": 105.87}, {"member": "α-cristobalite SiO₂(101) with 4.9 single silanols per nm²", "note": "2p3/2 of Si in SiCl2, bonded to 2 Cl, and to O of the surface; its sort is unchecked against measurements", "r²SCAN": 107.82, "HSE06": 108.0, "PBEsol": 107.8}, {"member": "hydroxylated monoclinic HfO₂(-111), with 2.3 terminal OH and 2.3 bridging OH per nm²", "note": "2p3/2 of Si in SiCl2, bonded to 2 Cl, and to O of the surface; its own record has a doubt; its sort is unchecked against measurements", "r²SCAN": 106.68, "HSE06": 106.85, "PBEsol": 106.64}], "agreement": {"margin": 0.1, "all methods": {"on_each_member's_sign": {"agree": 3, "disagree": 0}, "on_each_pair's_order": {"agree": 3, "disagree": 0}}, "HSE06 against r²SCAN": {"on_each_member's_sign": {"agree": 3, "disagree": 0}, "on_each_pair's_order": {"agree": 3, "disagree": 0}, "mean_difference": 0.15, "mean_absolute_difference_as_percent_of_the_mean_size": 0.1, "mean_absolute_difference_in_changes_between_members_as_percent_of_their_mean_size": 4.1}, "PBEsol against r²SCAN": {"on_each_member's_sign": {"agree": 3, "disagree": 0}, "on_each_pair's_order": {"agree": 3, "disagree": 0}, "mean_difference": -0.0167, "mean_absolute_difference_as_percent_of_the_mean_size": 0.0, "mean_absolute_difference_in_changes_between_members_as_percent_of_their_mean_size": 2.6}}}, {"quantity": "shift from free SiCl2's Si bonded to 2 Cl, in eV", "methods_and_checks": ["Plane-wave PAW DFT in VASP 6.6.1, as the difference of total energies with and without a core hole, corrected on a surface for the hole's periodic images. Each functional takes the same structure, which r²SCAN+rVV10 in our DFT code relaxed, mostly from a learned potential's proposal. Each element's binding energies are tied to one measured line, so the functionals' agreement on their size shows little, and it's their changes between members that test them. The runs have a frozen core, and on our test molecules r²SCAN's 2p shifts of Al, Si, P and S were on average 6 to 7% larger than all-electron PySCF's, by up to 0.6 eV, and some metals' were off by as large a share or more. A small shift whose initial- and final-state parts nearly cancel can be off by a larger one. A member with unlike atoms of an element gives the sort that its note names. Unless the quantity names an element, that atom can be of another element from one member to the next, as the one that binds comes first. Outside metals each face has its own zero, its vacuum level, so a change of binding energy between faces includes that of their potentials, and spectra wouldn't show it as it stands. Members can differ in their site and coverage, and their own records have the known errors."], "members": [{"member": "hydroxylated α-Al₂O₃(0001), with 15.3 bridging OH per nm²", "note": "2p3/2 of Si in SiCl2, bonded to 2 Cl, and to O of the surface; counted from free SiCl2's Si bonded to 2 Cl; its sort is unchecked against measurements", "r²SCAN": -3.37, "HSE06": -3.46, "PBEsol": -3.36}, {"member": "α-cristobalite SiO₂(101) with 4.9 single silanols per nm²", "note": "2p3/2 of Si in SiCl2, bonded to 2 Cl, and to O of the surface; counted from free SiCl2's Si bonded to 2 Cl; its sort is unchecked against measurements", "r²SCAN": -1.41, "HSE06": -1.43, "PBEsol": -1.43}, {"member": "hydroxylated monoclinic HfO₂(-111), with 2.3 terminal OH and 2.3 bridging OH per nm²", "note": "2p3/2 of Si in SiCl2, bonded to 2 Cl, and to O of the surface; counted from free SiCl2's Si bonded to 2 Cl; its own record has a doubt; its sort is unchecked against measurements", "r²SCAN": -2.55, "HSE06": -2.58, "PBEsol": -2.59}], "agreement": {"margin": 0.1, "all methods": {"on_each_member's_sign": {"agree": 3, "disagree": 0}, "on_each_pair's_order": {"agree": 3, "disagree": 0}}, "HSE06 against r²SCAN": {"on_each_member's_sign": {"agree": 3, "disagree": 0}, "on_each_pair's_order": {"agree": 3, "disagree": 0}, "mean_difference": -0.0467, "mean_absolute_difference_as_percent_of_the_mean_size": 1.9, "mean_absolute_difference_in_changes_between_members_as_percent_of_their_mean_size": 3.6}, "PBEsol against r²SCAN": {"on_each_member's_sign": {"agree": 3, "disagree": 0}, "on_each_pair's_order": {"agree": 3, "disagree": 0}, "mean_difference": -0.0167, "mean_absolute_difference_as_percent_of_the_mean_size": 1.0, "mean_absolute_difference_in_changes_between_members_as_percent_of_their_mean_size": 2.6}}}, {"quantity": "Cl 2p3/2 binding energy from the clean face's vacuum level, in eV", "methods_and_checks": ["Plane-wave PAW DFT in VASP 6.6.1, as the difference of total energies with and without a core hole, corrected on a surface for the hole's periodic images. Each functional takes the same structure, which r²SCAN+rVV10 in our DFT code relaxed, mostly from a learned potential's proposal. Each element's binding energies are tied to one measured line, so the functionals' agreement on their size shows little, and it's their changes between members that test them. The runs have a frozen core, and on our test molecules r²SCAN's 2p shifts of Al, Si, P and S were on average 6 to 7% larger than all-electron PySCF's, by up to 0.6 eV, and some metals' were off by as large a share or more. A small shift whose initial- and final-state parts nearly cancel can be off by a larger one. A member with unlike atoms of an element gives the sort that its note names. Unless the quantity names an element, that atom can be of another element from one member to the next, as the one that binds comes first. Outside metals each face has its own zero, its vacuum level, so a change of binding energy between faces includes that of their potentials, and spectra wouldn't show it as it stands. Members can differ in their site and coverage, and their own records have the known errors."], "members": [{"member": "hydroxylated α-Al₂O₃(0001), with 15.3 bridging OH per nm²", "note": "2p3/2 of Cl in SiCl2, bonded to Si; its sort is unchecked against measurements", "r²SCAN": 203.19, "HSE06": 203.13, "PBEsol": 203.23}, {"member": "α-cristobalite SiO₂(101) with 4.9 single silanols per nm²", "note": "2p3/2 of Cl in SiCl2, bonded to Si; its sort is unchecked against measurements", "r²SCAN": 204.71, "HSE06": 204.69, "PBEsol": 204.72}, {"member": "hydroxylated monoclinic HfO₂(-111), with 2.3 terminal OH and 2.3 bridging OH per nm²", "note": "2p3/2 of Cl in SiCl2, bonded to Si, and to Hf of the surface; its own record has a doubt; its sort is unchecked against measurements", "r²SCAN": 203.58, "HSE06": 203.56, "PBEsol": 203.59}], "agreement": {"margin": 0.1, "all methods": {"on_each_member's_sign": {"agree": 3, "disagree": 0}, "on_each_pair's_order": {"agree": 3, "disagree": 0}}, "HSE06 against r²SCAN": {"on_each_member's_sign": {"agree": 3, "disagree": 0}, "on_each_pair's_order": {"agree": 3, "disagree": 0}, "mean_difference": -0.0333, "mean_absolute_difference_as_percent_of_the_mean_size": 0.0, "mean_absolute_difference_in_changes_between_members_as_percent_of_their_mean_size": 2.6}, "PBEsol against r²SCAN": {"on_each_member's_sign": {"agree": 3, "disagree": 0}, "on_each_pair's_order": {"agree": 3, "disagree": 0}, "mean_difference": 0.02, "mean_absolute_difference_as_percent_of_the_mean_size": 0.0, "mean_absolute_difference_in_changes_between_members_as_percent_of_their_mean_size": 2.0}}}, {"quantity": "shift from free SiCl2's Cl bonded to Si, in eV", "methods_and_checks": ["Plane-wave PAW DFT in VASP 6.6.1, as the difference of total energies with and without a core hole, corrected on a surface for the hole's periodic images. Each functional takes the same structure, which r²SCAN+rVV10 in our DFT code relaxed, mostly from a learned potential's proposal. Each element's binding energies are tied to one measured line, so the functionals' agreement on their size shows little, and it's their changes between members that test them. The runs have a frozen core, and on our test molecules r²SCAN's 2p shifts of Al, Si, P and S were on average 6 to 7% larger than all-electron PySCF's, by up to 0.6 eV, and some metals' were off by as large a share or more. A small shift whose initial- and final-state parts nearly cancel can be off by a larger one. A member with unlike atoms of an element gives the sort that its note names. Unless the quantity names an element, that atom can be of another element from one member to the next, as the one that binds comes first. Outside metals each face has its own zero, its vacuum level, so a change of binding energy between faces includes that of their potentials, and spectra wouldn't show it as it stands. Members can differ in their site and coverage, and their own records have the known errors."], "members": [{"member": "hydroxylated α-Al₂O₃(0001), with 15.3 bridging OH per nm²", "note": "2p3/2 of Cl in SiCl2, bonded to Si; counted from free SiCl2's Cl bonded to Si; its sort is unchecked against measurements", "r²SCAN": -2.94, "HSE06": -2.97, "PBEsol": -2.92}, {"member": "α-cristobalite SiO₂(101) with 4.9 single silanols per nm²", "note": "2p3/2 of Cl in SiCl2, bonded to Si; counted from free SiCl2's Cl bonded to Si; its sort is unchecked against measurements", "r²SCAN": -1.42, "HSE06": -1.41, "PBEsol": -1.42}, {"member": "hydroxylated monoclinic HfO₂(-111), with 2.3 terminal OH and 2.3 bridging OH per nm²", "note": "2p3/2 of Cl in SiCl2, bonded to Si, and to Hf of the surface; counted from free SiCl2's Cl bonded to Si; its own record has a doubt; its sort is unchecked against measurements", "r²SCAN": -2.55, "HSE06": -2.54, "PBEsol": -2.56}], "agreement": {"margin": 0.1, "all methods": {"on_each_member's_sign": {"agree": 3, "disagree": 0}, "on_each_pair's_order": {"agree": 3, "disagree": 0}}, "HSE06 against r²SCAN": {"on_each_member's_sign": {"agree": 3, "disagree": 0}, "on_each_pair's_order": {"agree": 3, "disagree": 0}, "mean_difference": -0.00333, "mean_absolute_difference_as_percent_of_the_mean_size": 0.7, "mean_absolute_difference_in_changes_between_members_as_percent_of_their_mean_size": 2.6}, "PBEsol against r²SCAN": {"on_each_member's_sign": {"agree": 3, "disagree": 0}, "on_each_pair's_order": {"agree": 3, "disagree": 0}, "mean_difference": 0.00333, "mean_absolute_difference_as_percent_of_the_mean_size": 0.4, "mean_absolute_difference_in_changes_between_members_as_percent_of_their_mean_size": 2.0}}}, {"quantity": "shift from the substrate's own line, of a surface atom that the species has changed, in eV", "methods_and_checks": ["Plane-wave PAW DFT in VASP 6.6.1, as the difference of total energies with and without a core hole, corrected on a surface for the hole's periodic images. Each functional takes the same structure, which r²SCAN+rVV10 in our DFT code relaxed, mostly from a learned potential's proposal. Each element's binding energies are tied to one measured line, so the functionals' agreement on their size shows little, and it's their changes between members that test them. The runs have a frozen core, and on our test molecules r²SCAN's 2p shifts of Al, Si, P and S were on average 6 to 7% larger than all-electron PySCF's, by up to 0.6 eV, and some metals' were off by as large a share or more. A small shift whose initial- and final-state parts nearly cancel can be off by a larger one. A member with unlike atoms of an element gives the sort that its note names. Unless the quantity names an element, that atom can be of another element from one member to the next, as the one that binds comes first. Outside metals each face has its own zero, its vacuum level, so a change of binding energy between faces includes that of their potentials, and spectra wouldn't show it as it stands. Members can differ in their site and coverage, and their own records have the known errors."], "members": [{"member": "hydroxylated α-Al₂O₃(0001), with 15.3 bridging OH per nm²", "note": "1s of surface O bonded to H and Al, and to Si of the species; its sort is unchecked against measurements", "r²SCAN": 2.32, "HSE06": 2.32, "PBEsol": 2.17}, {"member": "α-cristobalite SiO₂(101) with 4.9 single silanols per nm²", "note": "1s of surface O bonded to H and Si, and to Si of the species; its sort is unchecked against measurements", "r²SCAN": 1.56, "HSE06": 1.56, "PBEsol": 1.49}, {"member": "hydroxylated monoclinic HfO₂(-111), with 2.3 terminal OH and 2.3 bridging OH per nm²", "note": "4f7/2 of surface Hf bonded to 6 O, and to Cl of the species; its own record has a doubt; its sort is unchecked against measurements. Its energy was slow to settle, probably as electrons drifted into a level that the hole pulls down, so every functional's value may include some or all of that transfer.", "HSE06": 0.26, "PBEsol": 0.2}]}]}